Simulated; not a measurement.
{"formula": "Pd14AgSn", "space_group": "P4/mmm", "property": "orbital make-up of the electronic states", "method": {"name": "r²SCAN, with Löwdin's projections of the states", "program": "our DFT code", "known_error": "In our tests on 61 crystals, our DFT code and VASP agreed within 0.05 eV on a centre and 1 point on a share nine times in ten, but another choice of orbitals often changes a share by 10 to 60% of itself, and typically moves a centre by 0.1 eV, or by 0.3 for an early metal's d and 0.7 for a metal's p."}, "notes": ["Our DFT code projects the states on free atoms' orbitals, made orthogonal by Löwdin's method, and our own script averages over energy, so counts and shares are approximate.", "A shell's centre is the mean energy of the middle 80% of its filled states, over all its element's atoms, and its marks are the means around their 10% and 90% points. Its count includes its share of the bonds, so a formally empty shell has one too.", "Energies are from the Fermi level, and states are counted down to −12 eV, or −17 for Sn 5s and Sn 5p. A shell may have gaps between its marks, so its centre is a mean and needn't be a level. Weight in a distant band can pull a mark far out, and the centre too.", "Densities of states are of both spins, and are converged to about 5%, except beside narrow peaks and in dips. Those at the Fermi level are averaged over about 0.1 eV, so beside a steep edge they take in its tail.", "The rest of the states lies in shells that aren't named, such as most elements' outer s, or in no orbital, as between the atoms. Most metals' empty p shells aren't projected on, so their neighbours' counts and shares take in part of that weight.", "These states are calculated without spin–orbit coupling, which would split Sn 5p."], "values": {"filled_shells": {"Pd 4d": {"electrons_per_atom": 9.3, "centre_eV": -2.44, "lower_mark_eV": -4.5, "upper_mark_eV": -0.5}, "Ag 4d": {"electrons_per_atom": 9.8, "centre_eV": -4.22, "lower_mark_eV": -5.2, "upper_mark_eV": -1.9}, "Sn 5s": {"electrons_per_atom": 1.3, "centre_eV": -8.25, "lower_mark_eV": -9.2, "upper_mark_eV": -2.2}, "Sn 5p": {"electrons_per_atom": 2.4, "centre_eV": -4.24, "lower_mark_eV": -5.7, "upper_mark_eV": -1.5}}, "states_at_the_fermi_level_per_eV_per_atom": 1.24, "mean_states_per_eV_per_atom_in_ranges_from_the_fermi_level": {"−1.5 to 0 eV": 1.78, "−0.3 to 0 eV": 1.78, "0 to 0.3 eV": 0.8, "0 to 1.5 eV": 0.39}, "shares_at_the_fermi_level_percent": {"Pd 4d": 93, "Sn 5p": 1, "Sn 5s": 1, "the rest": 5}, "states_at_the_fermi_level_per_eV_per_atom_of_its_element": {"Pd 4d": 1.32, "Ag 4d": 0.086, "Sn 5s": 0.11, "Sn 5p": 0.22}}, "structure": {"cell": {"a": 5.573, "c": 7.883}, "sites": [["Pd", "1a", 0, 0, 0], ["Pd", "1c", 0.5, 0.5, 0], ["Pd", "2e", 0, 0.5, 0.5], ["Pd", "2f", 0, 0.5, 0], ["Pd", "8r", 0.2508, 0.2508, 0.2482], ["Ag", "1b", 0, 0, 0.5], ["Sn", "1d", 0.5, 0.5, 0.5]], "relaxed_in": "r²SCAN", "starting_structure": "a calculated one from the Alexandria database"}, "ground_state": {"method": "r²SCAN", "program": "our DFT code", "energy_above_hull_meV_per_atom": 6, "magnetic_order": "none"}, "notes_on_the_results": {"notes": ["Within 1.5 eV of the Fermi level the density of states, per eV and atom and averaged over about 0.1 eV, is highest (2.13) at −1.35 eV. Within 1.5 eV of the Fermi level it is lowest (0.27) at +0.85 eV."]}, "run_times": {"this_property": ["Our DFT code, r²SCAN single point with density of states (16 atoms, 245 k-points, 1,296-point k-mesh for the density of states): 37 s on 16 vCPUs (AMD EPYC)."]}}